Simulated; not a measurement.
{"formula": "Ra2GdAg5S6", "space_group": "C2/m", "property": "relaxed structure and formation energy", "method": {"name": "r²SCAN", "program": "dft", "known_error": "On compounds other than oxides and halides in our tests, it missed measured formation enthalpies by 0.06 eV per atom and volumes by 1.6% on average."}, "notes": ["DFT took every step of the relaxation. No distortion of lower symmetry was looked for, except any that an order of spins or orbitals brings, so the crystal may be unstable against one.", "The values with spin–orbit coupling rest on a further run, with no atom moved and the spins started along c. All the others leave it out.", "The hull is built from a list of measured and predicted phases of these elements, in the same method. Most of those were relaxed by a learned potential and then loosely by DFT, which in a few left the potential's cell as it was.", "In our tests the cohesive energies of 22 transition metals missed by 0.4 eV per atom on average, and a compound carries its elements' errors in proportion.", "A label such as Ag1 counts that element's sites, in the structure's order.", "Our list of phases has no other structure of this formula, so none was compared.", "Nearly all the compounds of Ra from which the hull is built are copies of like elements' compounds, so a missing competing phase is likelier than usual.", "Radium has no stable isotope, so this crystal is radioactive.", "Its gap is called direct or indirect in the zone of the magnetic cell, which is twice as large as the crystal's primitive cell and folds its bands.", "The gap in r²SCAN is typically 20 to 30% too narrow, by our tests.", "r²SCAN can choose the wrong magnetic order, or give one to a crystal that really has none."], "values": {"formation_energy_eV_per_atom": -1.199, "energy_above_hull_meV_per_atom": 0, "cohesive_energy_eV_per_atom": 3.99, "band_gap_eV": 1.75, "gap_is_direct": true, "least_direct_gap_eV": 1.75, "density_g_per_cm3": 6.6, "volume_Å3_per_atom": 24.11, "magnetic_order": "antiferromagnetic", "kind_of_order_is_decided_in_this_method": true, "net_moment_μB_per_formula_unit": 0.0, "formation_energy_with_spin_orbit_eV_per_atom": -1.197, "band_gap_with_spin_orbit_eV": 1.74, "dimensions_of_bonding": 3, "is_polar": false, "nearest_neighbours_Å": {"Ag–S": 2.4, "Gd–S": 2.8, "Ra–S": 3.25}, "neighbours": {"Ag1": "2 S at 2.40 Å (180° apart) and 6 Ag (2 at 2.83 and 4 at 2.96 Å)", "Ag2": "4 S (1 at 2.58, 2 at 2.59 and 1 at 2.73 Å) and 1 Ag at 2.83 Å [AgS₄, with angles of 101, 104, 111 and 117°]", "Ag3": "4 S (1 at 2.57, 2 at 2.61 and 1 at 2.98 Å) and 2 Ag at 2.96 Å [AgS₄, with angles of 93, 110 and 125°]", "Ra": "7 S at 3.25 to 3.37 Å", "Gd": "6 S (2 at 2.80 and 4 at 2.84 Å) [GdS₆ octahedron, angles 83 to 97°]", "S1": "1 Ag at 2.58 Å, 2 Gd at 2.84 Å and 3 Ra (1 at 3.28 and 2 at 3.37 Å)", "S2": "5 Ag at 2.40 to 2.98 Å and 2 Ra at 3.27 Å", "S3": "3 Ag (1 at 2.57 and 2 at 2.59 Å), 1 Gd at 2.80 Å and 2 Ra at 3.25 Å"}, "shortest_distances_of_other_pairs_Å": {"Ag–Gd": 3.53, "Ag–Ra": 3.85}, "lowest_mixture_of_other_formulas": [{"formula": "RaAg2S2", "space_group": "I4_1/amd", "share_of_atoms": 0.417, "formation_energy_eV_per_atom": -1.015, "structure_is_by_analogy": true}, {"formula": "RaAg8S5", "space_group": "P2_1/m", "share_of_atoms": 0.333, "formation_energy_eV_per_atom": -0.46, "structure_is_by_analogy": true}, {"formula": "RaGd2S4", "space_group": "Pnma", "share_of_atoms": 0.25, "formation_energy_eV_per_atom": -2.4, "structure_is_by_analogy": true}], "energy_above_that_mixture_meV_per_atom": -23}, "structure": {"cell": {"a": 14.159, "b": 4.266, "c": 11.206, "beta": 94.17}, "sites": [["Ag", "2a", 0, 0, 0], ["Ag", "4i", 0.0219, 0, 0.2528], ["Ag", "4i", 0.3614, 0, 0.0412], ["Ra", "4i", 0.2514, 0, 0.7091], ["Gd", "2d", 0, 0.5, 0.5], ["S", "4i", 0.1244, 0, 0.4524], ["S", "4i", 0.1582, 0, 0.0927], ["S", "4i", 0.4193, 0, 0.2641]], "relaxed_in": "r²SCAN", "before_relaxation": {"source": "a guess, made by putting other elements into another crystal's structure, with its cell estimated from like compounds, by learned potentials and a fit to DFT's volumes", "space_group": "C2/m", "cell": {"a": 14.161, "b": 4.255, "c": 11.314, "beta": 95.04}, "sites": [["Ag", "2a", 0, 0, 0], ["Ag", "4i", 0.0186, 0, 0.254], ["Ag", "4i", 0.3542, 0, 0.0411], ["Ra", "4i", 0.2525, 0, 0.7039], ["Gd", "2d", 0, 0.5, 0.5], ["S", "4i", 0.1266, 0, 0.4519], ["S", "4i", 0.1579, 0, 0.1004], ["S", "4i", 0.4125, 0, 0.2651]]}}, "notes_on_the_results": {"notes": ["The lowest orders that were compared lie within 1 meV per magnetic atom of each other, so in this method the crystal would order only below about 10 K, if at all, unless other pairs of spins couple more strongly.", "Through its 2 S, Ag1 shares corners with 8 Ag (Ag–S–Ag 67 to 143°) and 4 Ra. Through its 4 S, Ag2 shares edges with 3 Ra and 2 Gd, and corners with 8 Ag (Ag–S–Ag 67 to 150°) and 3 Ra. Through its 4 S, Ag3 shares edges with 2 Ag and 3 Ra, and corners with 10 Ag (Ag–S–Ag 72 to 150°), 2 Ra and 1 Gd. Through its 7 S, Ra shares faces with 2 Ra, edges with 6 Ag, 2 Ra and 3 Gd, and corners with 7 Ag and 2 Gd. Through its 6 S, Gd shares edges with 4 Ag, 6 Ra and 2 Gd, and corners with 2 Ag and 4 Ra.", "The formation energy is relative to fcc Ag, bcc Ra, ferromagnetic hcp Gd and orthorhombic S₈.", "The relaxed crystal is itself among the listed phases, one built by analogy with a form of Ba₂YAg₅S₆."]}, "run_times": {"relaxation_and_ground_state": ["r²SCAN single point, 4 runs (14 atoms, spin-polarised): from 76 s to 3.2 min (both of those: 40 k-points, light settings) on 4 vCPUs (Intel Xeon), summing to 7.4 min.", "r²SCAN single point, 8 runs (spin-polarised): from 51 s (28 atoms, 18 k-points, light settings) to 2.6 min (28 atoms, 72 k-points) on 16 vCPUs (Intel Xeon), summing to 11 min.", "r²SCAN relaxation (14 atoms, 36 k-points, spin-polarised, 7 steps): 2.1 min on 16 vCPUs (Intel Xeon).", "r²SCAN single point with band energies, 3 runs (28 atoms, spin-polarised): from 1.9 min (12 k-points, bands at 12 k-points) to 7.5 min (72 k-points, bands at 64 k-points) on 16 vCPUs (Intel Xeon), summing to 16 min.", "r²SCAN+SOC single point with band energies (28 atoms, 12 k-points, bands at 12 k-points): 19 min on 16 vCPUs (Intel Xeon).", "Together these used 13 vCPU-hours."]}}